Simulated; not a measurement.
{"formula": "SrGa2Se4", "space_group": "Cccm", "property": "band gap under pressure", "method": {"name": "r²SCAN+rVV10, from cells of slightly less and more volume with the shape and atoms relaxed, at 0 K", "program": "dft", "known_error": "In our tests of r²SCAN on nine mostly stiff crystals without moments, the gap's dE/d ln V was on average 1.0 eV from the measured one and its dE/dP 7 meV per GPa, though a soft crystal's error per GPa can be many times that."}, "notes": ["The remaining notes are on the crystal's structure and ground state.", "The gap in r²SCAN+rVV10 is typically 20 to 30% too narrow, by our tests."], "caution": "Some of these results are doubtful; see the notes after them.", "structure": {"cell": {"a": 6.26, "b": 10.871, "c": 10.921}, "sites": [["Sr", "4a", 0, 0, 0.25], ["Ga", "8l", 0.0013, 0.2605, 0], ["Se", "8k", 0.25, 0.25, 0.1693], ["Se", "8l", 0.2352, 0.9189, 0]], "relaxed_in": "r²SCAN+rVV10", "starting_structure": "a calculated one from the Materials Project"}, "values": {"gap_slope_with_pressure_meV_per_GPa": -24.3, "gap_slope_with_log_volume_eV": 0.85, "least_direct_gap_slope_with_log_volume_eV": 0.39, "hydrostatic_bulk_modulus_GPa": 35.1}, "ground_state": {"method": "r²SCAN+rVV10", "program": "dft", "energy_above_hull_meV_per_atom": 5, "band_gap_eV": 2.18, "magnetic_order": "none"}, "notes_on_the_results": {"notes": ["With 2% less and more volume (steps of 0.02 in ln V), and the shape and atoms relaxed, the pressure changes by +0.74 and −0.67 GPa, which is a bulk modulus of 35.1 GPa. Each 1% of volume changes a by 0.20%, b by 0.41% and c by 0.39%.", "The r²SCAN+rVV10 gap changes by −17 meV when squeezed and by +17 meV when stretched, so dE/d ln V is 0.85 eV and dE/dP is −24.3 meV per GPa.", "The least direct gap changes by −7 meV when squeezed and by +9 meV when stretched, so its dE/d ln V is 0.39 eV and its dE/dP is −11.2 meV per GPa.", "A slope of under 1 eV in the volume is within the method's error, so even its sign is unsure.", "The remaining notes are on the crystal's structure and ground state.", "The crystal lies 5 meV per atom above another structure of this formula, one from OQMD in space group Fddd."]}, "run_times": {"this_property": ["r²SCAN+rVV10 relaxation in a fixed cell, 6 runs (14 atoms, 108 k-points): from 9 s (1 step) to 22 s (4 steps) on 16 vCPUs (AMD EPYC), summing to 99 s.", "r²SCAN+rVV10 single point with band energies, 3 runs (14 atoms, 32 k-points, bands at 24 k-points): 7 to 9 s each on 16 vCPUs (AMD EPYC), summing to 24 s.", "Together these used 33 vCPU-minutes."]}}